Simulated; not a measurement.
{"subject": "Diffusion of the Al interstitial along the coincidence interface of NiAl(110) with bcc Ta(110)", "series": ["Interstitials diffusing along the coincidence interface of NiAl(110) with bcc Ta(110), in which the moving element changes", "Diffusion of the Al interstitial along interfaces of NiAl (CsCl type), in which the liner or cap changes"], "method": "Plane-wave PAW r²SCAN in our DFT code, at a cutoff of 480 eV, with no spin–orbit coupling, zero-point energy, tunnelling or entropy. The periodic cell has 132 sites and one defect, 8.6 Å from its images. Its size is fixed, as are the atoms at its second interface, 16.5 Å away through the NiAl and 9.3 Å on the other side. The perfect crystal's cell has 128 sites, and meshes that are about as dense. A learned potential proposed the defect's forms and the hops between them, some of several atoms at once, from 4.5 Å into the NiAl, where heights are negative, to 1.0 Å beyond the interface. An optimiser of ours then relaxed on r²SCAN's forces the forms that might be lowest, and the forms and saddles of the lowest routes, aiming at 0.03 eV/Å, on 6 k-points and with a Gaussian smearing of 0.25 eV. Those runs had no spin. For some lesser hop it found only a path that stays under the route's top, and no saddle. Hops in which atoms pass from site to site in a ring round the cell, or that take an antisite about half its width from the rest of the defect, were left out. Each relaxed hop was traced from end to end, in steps that move no atom by more than about 1 Å, so a short one may have no points but its ends and its top. No frequencies were calculated. Each energy is a single point on 34 k-points, with a search for lower electronic states, extrapolated from a smearing of 0.15 eV. There the program solves a few k-points and interpolates to the rest, and the search's trials take a coarser mesh. The other methods are such single points on r²SCAN's deciding structures, on 34 k-points, scaled to their own volume of NiAl: PBEsol (360 eV, lengths × 0.9993) and RPBE (360 eV, lengths × 1.0186). Lengths, charges and moments are r²SCAN's. A route is a chain of hops that carries the defect on without end, at least partly along the named direction, and its migration barrier is its highest point over that defect's lowest form. Forms with Al on the other element's site, beside an extra atom of that, were sought too, and a barrier counts from one if it's lowest. Hops to them weren't sought systematically, though any that turned up count, and that atom wasn't followed away. The clean interface has the crystal's composition, and a strongly bound defect may mean that a real one doesn't. Each migration barrier counts from the lowest state in its own cell, so where the interface binds the mover it can have a higher one than the crystal and still carry more.", "known_errors": "In random cases without a gap, a second search, twice as hard and on another potential, changed the easiest direction's value by 0.03 eV on average (2% of the mean value), and by over 0.1 eV in 4 of 32, and the other direction's by 0.02 eV on average (1% of the mean value), and by over 0.1 eV in 3 of 32. In tests, mostly of metals' grain boundaries, a new search in a cell of about twice the area changed the easiest direction's value by 0.15 eV on average (8% of the mean value), and by over 0.1 eV in 7 of 12, and the other direction's by 0.13 eV on average (6% of the mean value), and by over 0.1 eV in 3 of 11. One ordered boundary or interface at 0 K isn't a real one, which is more disordered and has many routes.", "lab_check": "This sort missed its lab check, of activation energies along wires' interfaces. Differences between liners or caps were off by 0.39 eV, or 128% of their measured size. Real liners and caps are often amorphous, and ours are crystals.", "clean_interface": {"method": "r²SCAN", "surface_cells_of_wire_and_partner": [2, 3], "angle_between_their_shortest_lattice_vectors_deg": 0.0, "wire_strain_percent": 0, "partner_principal_strains_percent": [0.1, 0.1], "wire_thickness_A": 16.5, "partner_thickness_A": 9.3, "wire_atoms_in_a_full_layer": 12, "wire_atoms_added_at_the_interface": 12, "wires_outer_layers": [{"atoms": 12, "spacing_from_the_partners_first_layer_A": 2.31}], "pairs_across_the_interface": {"Al-Ta": {"shortest_A": 2.77, "within_3.49_A": {"pairs_per_nm2": 25.9, "mean_A": 2.9}}, "Ni-Ta": {"shortest_A": 2.67, "within_3.53_A": {"pairs_per_nm2": 25.9, "mean_A": 2.96}}}, "work_of_separation_J_m2": 3.84, "parted_face": "The faces keep the interface's own arrangement or number of atoms, so they aren't both perfect.", "work_of_adhesion_against_a_perfect_face_J_m2": 3.85, "work_of_parting_one_layer_within_the_wire_J_m2": 3.53, "found_by": "learned potentials' searches over translations and the number of the wire's formula units, with the lowest forms relaxed in r²SCAN. The orientation and termination were chosen, and the interface was kept sharp."}, "doubts": ["Some of these results are doubtful; see the notes after them."], "in_the_perfect_crystal": [{"defect": "the Al interstitial", "searched": {"PET-MAD": {"starts": 152, "forms": 9, "paths": 242}, "r²SCAN": {"forms": 5, "paths": 5, "further_tops_looked_at": 36}}, "forms": [{"form": "A", "antisites": ["Al on Ni"], "atoms_between_sites": ["Ni", "Ni"], "Al_atom_farthest_off_a_site": {"neighbours_A": {"Ni": [2.25, 2.65, 2.68, 2.83, 2.87, 2.87], "Al": [2.57, 2.57, 2.58, 2.58, 2.66, 2.66, 2.79, 2.79]}, "next_atom_beyond_those_A": 3.77, "Voronoi_volume_A3": 12.4, "from_the_nearest_Al_site_A": 2.39, "Bader_charge_e": 0.84}, "host_atoms_well_off_their_sites": 3, "over_the_lowest_form_eV": {"r²SCAN": 0.0}}, {"form": "B", "atoms_between_sites": ["Al", "Al"], "Al_atom_farthest_off_a_site": {"neighbours_A": {"Ni": [2.16, 2.16, 2.53, 2.53, 2.53, 2.53], "Al": [2.24, 2.44, 2.44]}, "next_atom_beyond_those_A": 2.87, "Voronoi_volume_A3": 10.5, "from_the_nearest_Al_site_A": 1.12}, "host_atoms_well_off_their_sites": 2, "over_the_lowest_form_eV": {"r²SCAN": 0.22}}, {"form": "C", "antisites": ["Al on Ni"], "atoms_between_sites": ["Ni", "Ni"], "Al_atom_farthest_off_a_site": {"neighbours_A": {"Al": [2.56, 2.56, 2.63, 2.63, 2.63, 2.63, 2.7, 2.7], "Ni": [2.67, 2.67, 2.68, 2.94, 2.95, 2.95, 2.96]}, "next_atom_beyond_those_A": 4.06, "Voronoi_volume_A3": 13.0, "from_the_nearest_Al_site_A": 2.32}, "host_atoms_well_off_their_sites": 3, "over_the_lowest_form_eV": {"r²SCAN": 0.35}}, {"form": "D", "antisites": ["Al on Ni"], "atoms_between_sites": ["Ni", "Ni"], "Al_atom_farthest_off_a_site": {"neighbours_A": {"Al": [2.61, 2.61, 2.61, 2.61, 2.61, 2.61, 2.61, 2.61], "Ni": [2.76, 2.77, 2.79, 2.8, 2.84, 2.84]}, "next_atom_beyond_those_A": 4.05, "Voronoi_volume_A3": 12.8, "from_the_nearest_Al_site_A": 2.45, "Bader_charge_e": 0.05}, "host_atoms_well_off_their_sites": 3, "over_the_lowest_form_eV": {"r²SCAN": 0.42}}, {"form": "E", "antisites": ["Al on Ni"], "atoms_between_sites": ["Ni", "Ni"], "Al_atom_farthest_off_a_site": {"neighbours_A": {"Al": [2.6, 2.6, 2.6, 2.6, 2.61, 2.61, 2.61, 2.61], "Ni": [2.65, 2.65, 2.81, 2.81, 2.83, 2.84]}, "next_atom_beyond_those_A": 4.06, "Voronoi_volume_A3": 12.6, "from_the_nearest_Al_site_A": 2.48, "Bader_charge_e": 0.61}, "host_atoms_well_off_their_sites": 3, "over_the_lowest_form_eV": {"r²SCAN": 0.46}}], "main_hops": [{"hop": 1, "between_forms": ["B", "B"], "atoms_that_move_A": [["Al", 1.69], ["Al", 0.98], ["Al", 0.98]], "Al_at_the_top": {"neighbours_A": {"Ni": [2.07, 2.3, 2.37, 2.56], "Al": [2.27, 2.38, 2.58, 2.69]}, "next_atom_beyond_those_A": 2.73, "Voronoi_volume_A3": 10.9}, "top_over_its_two_ends_eV": {"r²SCAN": [0.15, 0.15]}, "top_over_the_lowest_form_eV": {"r²SCAN": 0.37}}], "lowest_route_in_any_direction": {"hops_in_a_repeat": 2, "repeat_A": 5.73, "highest_hop": 1, "migration_barrier_eV": {"r²SCAN": 0.37, "PBEsol": 0.33, "RPBE": 0.29}}}], "at_the_interface": [{"defect": "the Al interstitial", "searched": {"PET-MAD": {"starts": 255, "forms": 18, "paths": 214}, "r²SCAN": {"forms": 4, "paths": 2, "further_tops_looked_at": 4}}, "forms": [{"form": "A", "atoms_between_sites": ["Al"], "Al_atom_farthest_off_a_site": {"height_A": -0.05, "neighbours_A": {"Ni": [2.19, 2.19], "Al": [2.44, 2.44], "Ta": [2.48, 2.48, 2.6, 2.6]}, "next_atom_beyond_those_A": 3.04, "Voronoi_volume_A3": 11.8, "from_the_nearest_Al_site_A": 2.35, "Bader_charge_e": 0.13}, "host_atoms_well_off_their_sites": 1, "over_the_lowest_form_eV": {"r²SCAN": 0.0}}, {"form": "B", "antisites": ["Al on Ni"], "atoms_between_sites": ["Al", "Ni", "Ni", "Ni"], "Al_atom_farthest_off_a_site": {"height_A": -1.13, "neighbours_A": {"Ni": [2.31, 2.59, 2.66], "Al": [2.48, 2.63, 2.67, 2.68, 2.73, 2.74], "Ta": [2.7, 2.71]}, "next_atom_beyond_those_A": 3.22, "Voronoi_volume_A3": 13.5, "from_the_nearest_Al_site_A": 2.23}, "host_atoms_well_off_their_sites": 4, "over_the_lowest_form_eV": {"r²SCAN": 1.49}}, {"form": "C", "antisites": ["Al on Ni"], "atoms_between_sites": ["Al", "Ni", "Ni", "Ni"], "Al_atom_farthest_off_a_site": {"height_A": -3.19, "neighbours_A": {"Ni": [2.35, 2.54, 2.78, 2.82, 2.86, 2.88], "Al": [2.53, 2.59, 2.6, 2.61, 2.63, 2.64, 2.66, 2.84]}, "next_atom_beyond_those_A": 3.87, "Voronoi_volume_A3": 12.4, "from_the_nearest_Al_site_A": 2.35}, "host_atoms_well_off_their_sites": 3, "over_the_lowest_form_eV": {"r²SCAN": 1.92}}, {"form": "D", "antisites": ["Al on Ni"], "atoms_between_sites": ["Al", "Ni", "Ni", "Ni"], "Al_atom_farthest_off_a_site": {"height_A": -3.18, "neighbours_A": {"Ni": [2.35, 2.54, 2.77, 2.82, 2.86, 2.89], "Al": [2.53, 2.59, 2.61, 2.62, 2.63, 2.65, 2.66, 2.83]}, "next_atom_beyond_those_A": 3.87, "Voronoi_volume_A3": 12.4, "from_the_nearest_Al_site_A": 2.36}, "host_atoms_well_off_their_sites": 3, "over_the_lowest_form_eV": {"r²SCAN": 1.95}}], "main_hops": [{"hop": 1, "between_forms": ["A", "A"], "atoms_that_move_A": [["Al", 2.86]], "Al_at_the_top": {"height_A": 0.95, "neighbours_A": {"Ni": [2.32], "Ta": [2.42, 2.45]}, "next_atom_beyond_those_A": 2.73, "Voronoi_volume_A3": 15.8, "Bader_charge_e": 0.96}, "top_over_its_two_ends_eV": {"r²SCAN": [1.93, 1.93]}, "top_over_the_lowest_form_eV": {"r²SCAN": 1.93}}, {"hop": 2, "between_forms": ["A", "B"], "atoms_that_move_A": [["Ni", 2.35], ["Al", 2.31], ["Al", 2.24], ["Ni", 1.48], ["Al", 1.1], ["Ni", 1.07]], "Ni_at_the_top": {"height_A": -1.49, "neighbours_A": {"Ni": [2.23, 2.73, 2.8], "Al": [2.28, 2.33, 2.35, 2.45, 2.55, 2.69, 2.86], "Ta": [2.72]}, "next_atom_beyond_those_A": 3.62, "Voronoi_volume_A3": 11.6, "Bader_charge_e": -2.46}, "top_over_its_two_ends_eV": {"r²SCAN": [2.46, 0.97]}, "top_over_the_lowest_form_eV": {"r²SCAN": 2.46}}], "lowest_route_along_[001]": {"hops_in_a_repeat": 1, "repeat_A": {"[001]": 2.86, "[1-10]": 0.0}, "highest_hop": 1, "migration_barrier_eV": {"r²SCAN": 1.93, "PBEsol": 1.71, "RPBE": 1.68}}, "lowest_route_along_[1-10]": {"hops_in_a_repeat": 2, "repeat_A": {"[001]": 0.0, "[1-10]": 8.1}, "highest_hop": 2, "migration_barrier_eV": {"r²SCAN": 2.46, "PBEsol": 2.43, "RPBE": 2.31}}}], "result": {"in the perfect crystal": {"migration_barrier_eV": {"r²SCAN": 0.37, "PBEsol": 0.33, "RPBE": 0.29}}, "along [001]": {"migration_barrier_eV": {"r²SCAN": 1.93, "PBEsol": 1.71, "RPBE": 1.68}}, "along [1-10]": {"migration_barrier_eV": {"r²SCAN": 2.46, "PBEsol": 2.43, "RPBE": 2.31}}, "segregation_energy_eV_negative_if_bound": {"r²SCAN": -3.29, "PBEsol": -3.29, "RPBE": -3.08}, "easiest_top_over_the_lowest_state_in_the_perfect_crystal_eV": {"r²SCAN": -1.36, "PBEsol": -1.58, "RPBE": -1.39}, "easiest_direction_less_the_perfect_crystal_eV": {"r²SCAN": 1.56, "PBEsol": 1.38, "RPBE": 1.39}, "agreement": "The methods agree on the sign. In r²SCAN, PBEsol and RPBE the migration barrier is higher along the interface. They span 0.18 eV, or 12% of the largest.", "with_the_segregation_energy_counted": {"about": "That difference plus the segregation energy is the change in the activation energy of the flux that this defect carries, while it's dilute and in equilibrium with the perfect crystal. A strongly bound one soon fills its sites, and then gains less. Another defect may carry more.", "easiest_direction_less_the_perfect_crystal_eV": {"r²SCAN": -1.73, "PBEsol": -1.91, "RPBE": -1.69}, "agreement": "The methods agree on the sign. In r²SCAN, PBEsol and RPBE that flux has a lower activation energy along the interface. They span 0.22 eV, or 12% of the largest."}, "second_code": "On the same structures and the relaxations' k-points, r²SCAN gives the easiest route a migration barrier of 1.94 eV in our DFT code and 1.97 eV in VASP, 1% apart.", "log10_rates": {"about": "The common logarithm of (kT/h) exp(−E/kT), per second, with that migration barrier as E. The prefactor is assumed, and entropies and correlation are left out, so it may be off by a few powers of ten. It's for a defect that is already there.", "at_100_C": {"easiest direction": {"r²SCAN": -13.2, "PBEsol": -10.2, "RPBE": -9.8, "spread": 3.4}, "perfect crystal": {"r²SCAN": 7.9, "PBEsol": 8.4, "RPBE": 9.0, "spread": 1.1}}, "at_400_C": {"easiest direction": {"r²SCAN": -1.3, "PBEsol": 0.3, "RPBE": 0.6, "spread": 1.9}, "perfect crystal": {"r²SCAN": 10.4, "PBEsol": 10.7, "RPBE": 11.0, "spread": 0.6}}}}, "structures": {"of": "the Al interstitial, at the interface, relaxed in r²SCAN", "cell_A": [[8.5906, 0.0, 0.0], [2.8635, 8.0993, 0.0], [1.9081, 0.719, 25.8135]], "interface_at_z_A": 12.91, "symbols": "Ni Ni Ta Ta Ta Ni Ni Ta Ta Ta Ni Ni Ta Ta Ta Al Al Al Al Al Al Ni Ni Ni Ni Ni Ni Ni Ni Ni Ni Ni Ni Ta Ta Ta Ta Ta Ta Ta Ta Ta Ni Ni Ni Ni Ni Ni Ni Ni Ni Ni Ni Ni Ni Ni Ta Ta Ta Ta Ta Ta Ta Ta Ta Ni Ni Ni Ni Ni Ni Ni Ni Ni Ni Ni Ni Ni Ni Ta Ta Ta Ta Ta Ta Ta Ta Ta Ni Ni Al Al Al Al Al Al Al Al Al Al Al Al Al Al Al Al Al Al Al Al Al Al Al Al Al Al Al Al Al Al Al Al Al Al Al Al Al Al Al Al Al Al Al", "lowest_form_A": [[4.52, 8.46, 23.33], [4.52, 4.42, 23.36], [1.8, 7.04, 21.04], [4.36, 1.77, 21.04], [3.09, 4.4, 21.1], [7.39, 8.46, 23.33], [7.38, 4.42, 23.36], [4.67, 7.04, 21.04], [7.23, 1.77, 21.04], [5.95, 4.4, 21.1], [10.25, 8.46, 23.33], [10.25, 4.42, 23.36], [7.53, 7.04, 21.04], [10.09, 1.77, 21.04], [8.82, 4.4, 21.1], [3.05, 2.42, 23.39], [3.13, 6.41, 23.39], [5.91, 2.42, 23.39], [5.99, 6.41, 23.39], [8.78, 2.42, 23.39], [8.85, 6.41, 23.39], [4.51, 2.37, 25.39], [4.53, 6.46, 25.39], [2.61, 3.7, 1.6], [2.61, 7.75, 1.59], [2.61, 5.74, 3.62], [2.62, 1.68, 3.62], [2.61, 7.77, 5.62], [2.62, 3.72, 5.64], [2.64, 1.7, 7.67], [2.62, 5.74, 7.65], [2.58, 3.69, 9.69], [2.62, 7.76, 9.64], [2.3, 3.18, 14.1], [1.18, 5.76, 14.02], [2.82, 8.43, 14.04], [4.06, 1.7, 16.36], [3.11, 4.43, 16.43], [2.08, 7.11, 16.43], [3.08, 8.47, 18.75], [2.18, 3.07, 18.7], [4.0, 5.74, 18.72], [2.6, 5.73, 11.73], [2.21, 1.7, 11.67], [7.37, 2.37, 25.39], [7.39, 6.47, 25.4], [5.47, 3.7, 1.6], [5.48, 7.75, 1.59], [5.48, 5.74, 3.61], [5.47, 1.68, 3.62], [5.48, 7.76, 5.63], [5.47, 3.71, 5.63], [5.44, 1.69, 7.67], [5.48, 5.74, 7.66], [5.48, 3.7, 9.69], [5.47, 7.8, 9.69], [5.38, 3.34, 14.17], [3.99, 5.79, 14.03], [5.57, 8.17, 14.18], [6.93, 1.7, 16.39], [6.0, 4.43, 16.5], [4.93, 7.08, 16.51], [5.94, 8.47, 18.75], [5.04, 3.06, 18.7], [6.88, 5.74, 18.72], [5.48, 5.75, 11.79], [5.87, 1.71, 11.66], [10.24, 2.37, 25.39], [10.26, 6.47, 25.39], [8.34, 3.7, 1.6], [8.34, 7.75, 1.59], [8.34, 5.73, 3.62], [8.34, 1.68, 3.62], [8.33, 7.76, 5.63], [8.34, 3.7, 5.63], [8.34, 1.69, 7.6], [8.33, 5.74, 7.65], [8.33, 3.74, 9.64], [8.36, 7.8, 9.68], [8.14, 3.1, 14.03], [6.95, 5.73, 14.03], [8.66, 8.34, 14.11], [9.78, 1.71, 16.39], [8.86, 4.41, 16.42], [7.82, 7.09, 16.44], [8.8, 8.46, 18.74], [7.9, 3.07, 18.7], [9.74, 5.74, 18.71], [8.35, 5.77, 11.73], [8.34, 1.7, 11.7], [3.09, 4.42, 25.4], [3.09, 8.47, 25.38], [1.18, 5.73, 1.6], [1.18, 1.68, 1.6], [1.18, 7.76, 3.61], [1.18, 3.71, 3.62], [1.2, 1.69, 5.63], [1.18, 5.74, 5.63], [1.18, 3.72, 7.64], [1.18, 7.76, 7.64], [1.18, 5.75, 9.67], [1.13, 1.7, 9.59], [1.1, 3.8, 11.69], [1.26, 7.71, 11.69], [5.95, 4.42, 25.4], [5.95, 8.47, 25.38], [4.04, 5.73, 1.6], [4.04, 1.68, 1.6], [4.04, 7.76, 3.61], [4.04, 3.71, 3.61], [4.04, 1.69, 5.64], [4.05, 5.74, 5.64], [4.04, 3.72, 7.67], [4.06, 7.77, 7.64], [4.05, 5.73, 9.68], [4.04, 1.7, 9.82], [4.0, 3.84, 11.69], [4.05, 7.68, 11.68], [8.82, 4.42, 25.4], [8.82, 8.47, 25.37], [6.91, 5.73, 1.6], [6.9, 1.68, 1.6], [6.91, 7.76, 3.61], [6.9, 3.71, 3.62], [6.89, 1.69, 5.63], [6.9, 5.73, 5.64], [6.9, 3.72, 7.64], [6.91, 7.77, 7.67], [6.9, 5.76, 9.68], [6.95, 1.7, 9.59], [6.9, 3.82, 11.68], [6.95, 7.67, 11.69], [4.04, 1.7, 12.86]], "top_of_the_easiest_route_A": [[4.52, 8.46, 23.33], [4.52, 4.42, 23.36], [1.8, 7.04, 21.04], [4.36, 1.77, 21.04], [3.09, 4.4, 21.1], [7.39, 8.46, 23.33], [7.38, 4.42, 23.36], [4.67, 7.04, 21.04], [7.23, 1.77, 21.04], [5.95, 4.4, 21.1], [10.25, 8.46, 23.33], [10.25, 4.42, 23.36], [7.53, 7.04, 21.04], [10.09, 1.77, 21.04], [8.82, 4.4, 21.1], [3.05, 2.42, 23.39], [3.13, 6.41, 23.39], [5.91, 2.42, 23.39], [5.99, 6.41, 23.39], [8.78, 2.42, 23.39], [8.85, 6.41, 23.39], [4.52, 2.37, 25.39], [4.54, 6.46, 25.39], [2.63, 3.7, 1.59], [2.63, 7.75, 1.58], [2.64, 5.73, 3.61], [2.63, 1.67, 3.6], [2.64, 7.76, 5.62], [2.64, 3.7, 5.61], [2.64, 1.68, 7.61], [2.65, 5.73, 7.66], [2.64, 3.68, 9.63], [2.67, 7.76, 9.68], [2.05, 4.11, 14.07], [0.87, 6.38, 14.0], [2.9, 8.24, 14.04], [4.01, 1.68, 16.33], [3.12, 4.43, 16.53], [2.07, 7.11, 16.46], [3.07, 8.46, 18.76], [2.13, 3.06, 18.7], [3.98, 5.74, 18.76], [2.52, 5.84, 11.8], [2.75, 1.69, 11.59], [7.38, 2.37, 25.39], [7.4, 6.46, 25.39], [5.49, 3.7, 1.59], [5.49, 7.75, 1.58], [5.49, 5.73, 3.61], [5.5, 1.67, 3.6], [5.49, 7.76, 5.61], [5.5, 3.7, 5.62], [5.52, 1.68, 7.61], [5.5, 5.72, 7.67], [5.48, 3.72, 9.67], [5.55, 7.76, 9.67], [5.01, 3.21, 14.04], [4.06, 5.78, 14.03], [6.06, 7.57, 14.12], [6.89, 1.7, 16.45], [5.94, 4.38, 16.45], [4.9, 7.08, 16.53], [5.94, 8.46, 18.74], [5.0, 3.06, 18.7], [6.86, 5.72, 18.73], [5.6, 5.71, 11.75], [5.45, 1.77, 11.63], [10.24, 2.37, 25.39], [10.26, 6.46, 25.39], [8.35, 3.7, 1.59], [8.35, 7.75, 1.59], [8.36, 5.73, 3.61], [8.36, 1.67, 3.6], [8.37, 7.75, 5.61], [8.36, 3.71, 5.61], [8.37, 1.68, 7.64], [8.37, 5.73, 7.64], [8.37, 3.68, 9.63], [8.38, 7.77, 9.61], [8.06, 2.75, 14.02], [7.05, 5.17, 14.0], [8.6, 8.8, 14.0], [9.73, 1.71, 16.38], [8.8, 4.43, 16.42], [7.8, 7.09, 16.44], [8.8, 8.46, 18.76], [7.87, 3.07, 18.72], [9.71, 5.75, 18.72], [8.39, 5.66, 11.68], [8.4, 1.61, 11.65], [3.1, 4.42, 25.39], [3.1, 8.46, 25.37], [1.2, 5.72, 1.59], [1.19, 1.67, 1.59], [1.2, 7.75, 3.6], [1.2, 3.7, 3.6], [1.2, 1.68, 5.61], [1.21, 5.73, 5.63], [1.21, 3.71, 7.62], [1.23, 7.75, 7.63], [1.22, 5.73, 9.67], [1.23, 1.66, 9.64], [1.14, 3.65, 11.61], [1.21, 7.82, 11.62], [5.96, 4.42, 25.39], [5.96, 8.46, 25.37], [4.06, 5.72, 1.59], [4.06, 1.67, 1.59], [4.06, 7.75, 3.6], [4.07, 3.7, 3.6], [4.07, 1.67, 5.61], [4.07, 5.73, 5.63], [4.07, 3.71, 7.63], [4.08, 7.75, 7.65], [4.07, 5.75, 9.71], [4.1, 1.69, 9.6], [3.94, 3.84, 11.66], [4.22, 7.72, 11.72], [8.82, 4.42, 25.39], [8.82, 8.46, 25.37], [6.92, 5.72, 1.6], [6.92, 1.67, 1.59], [6.93, 7.75, 3.6], [6.93, 3.7, 3.6], [6.94, 1.68, 5.62], [6.93, 5.73, 5.63], [6.93, 3.71, 7.63], [6.94, 7.75, 7.62], [6.95, 5.72, 9.67], [6.94, 1.69, 9.64], [6.9, 3.66, 11.64], [7.08, 7.73, 11.65], [2.25, 1.72, 13.86]]}, "notes_on_the_results": {"doubts": ["For the Al interstitial, at the interface: the host can rebuild around it into a structure that is 0.22 eV lower in r²SCAN, at the relaxations' settings. That was set aside, so its forms here are only metastable, and a route through rebuilt ones might have a lower top.", "For the Al interstitial, at the interface: its route along [1-10] passes a form with an atom on another element's site, and such routes weren't sought systematically.", "For the Al interstitial, at the interface: its highest hop along [1-10] moves 6 atoms at once, by 10.6 Å in all, in a cell only 8.6 Å wide, so its barrier may depend on that width.", "For the Al interstitial, in the perfect crystal: its lowest form has an atom on another element's site, and might come apart."]}, "run_times": ["search for forms and paths on the learned potential PET-MAD (133 atoms): 5,222 s on 16 vCPUs (AMD EPYC).", "r²SCAN relaxations of forms, paths and saddles in our DFT code, 32 runs (129 to 133 atoms): 84 to 25,768 s each on 8 vCPUs (AMD EPYC, Intel Xeon).", "search for forms and paths on the learned potential PET-MAD, 16 runs (129 to 133 atoms): 4 to 4,792 s each on 8 vCPUs (AMD EPYC, Intel Xeon).", "r²SCAN single point, with a search for lower electronic states, in our DFT code, 6 runs (133 atoms): 48 to 92 s each on one H100.", "PBEsol stresses of the perfect crystal, for its lattice, in our DFT code (2 atoms): 5 s on 16 vCPUs (AMD EPYC).", "PBEsol single point, with a search for lower electronic states, in our DFT code, 3 runs (133 atoms): 22 to 25 s each on one H100.", "RPBE stresses of the perfect crystal, for its lattice, in our DFT code (2 atoms): 7 s on 16 vCPUs (AMD EPYC).", "RPBE single point, with a search for lower electronic states, in our DFT code, 4 runs (128 to 133 atoms): 18 to 30 s each on one H100.", "r²SCAN single point, with a search for lower electronic states, in our DFT code, 8 runs (128 to 132 atoms): 28 to 48 s each on one H200.", "PBEsol single point, with a search for lower electronic states, in our DFT code, 4 runs (128 to 132 atoms): 16 to 28 s each on one H200.", "RPBE single point, with a search for lower electronic states, in our DFT code, 3 runs (129 to 132 atoms): 18 to 29 s each on one H200."]}